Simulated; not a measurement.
{"material": "amorphous SiO₂/largely crystalline HfO₂ with an oxide layer of 75% Ba and 25% Ga", "family": "dipole layers between amorphous silica and largely crystalline hafnia", "design": {"dopant": "Ba", "codopant": "Ga", "share": 25}, "added_cations_1e14_per_cm2": {"Ba": 5.44, "Ga": 1.81}, "method": "Learned potentials made this structure. NEP89 quenched the two films, and PET-MAD relaxed them, and then, with every mass set to 25 u, melted the middle of the stack at 5000 K, held it at 3200 K for 4.5 ps, cooled it to 1400 K in 9 ps and then to 100 K, and relaxed it. r²SCAN at 500 eV (PAW, Γ point, dipole correction) then relaxed it for up to 12 steps, towards 0.12 eV/Å. Atoms tagged 0 stayed where the potentials put them, and those tagged 2 moved as one body. The undoped stacks' and crystalline oxides' values were calculated beforehand in the DFT code, with the same PAW files. A threshold shift is the vacuum step of a blank, which is the same stack with a layer of HfO₂, less this stack's.", "check_against_measurements": "This method missed its check: for six elements, differences between mean shifts were 0.32 V off, where 0.25 was allowed and predicting no change gives 0.44. That supports a large change's direction, and not its size. The other quantities are unchecked. No measured shift was compared for Ba. No measured shift was compared for Ga.", "limits": "There is no silicon channel, gate metal or fixed charge, and the layer was put at the interface by hand. The potentials have no explicit long-range electrostatics. PET-MAD's energies favour large dipoles more than r²SCAN's do, so it probably exaggerates differences between layers. The slab's free faces can set its gap. The melt's height is fixed by an assumed volume for each oxide, which the added thickness mostly repeats.", "note": "This is one small glass. Its step scatters from glass to glass by 0.6 to 1.2 V, depending on the layer, so only the mean of many is a prediction. A state's shares are as the DFT code divides it among the atoms, and another division would give other shares.", "zero_of_the_shifts": "The blank only adds HfO₂ to HfO₂, which should shift nothing, yet its vacuum step lies 0.26 ± 0.05 V from that of the stack with no layer, for an unknown cause. So the zero of these shifts is unsure by about that much, and those from the blank were mostly more negative than the measured ones.", "threshold_shift_of_all_cells_V": {"mean": -0.986, "standard_error": 0.088, "cells": 128, "mean_from_the_stack_with_no_layer": -0.721}, "r2SCAN": {"vacuum_step_hafnia_less_silica_eV": -0.752, "slab_gap_eV": 4.379, "highest_filled_state_shares": {"O": 0.9, "Si": 0.01, "Hf": 0.02, "Ba": 0.06, "Ga": 0.0}, "lowest_empty_state_shares": {"O": 0.64, "Si": 0.11, "Hf": 0.06, "Ba": 0.1, "Ga": 0.09}, "threshold_shift_V": -0.587, "largest_force_left_eV_per_angstrom": 0.072, "dopants": {"Ba": {"effective_coordination_number": 5.61, "oxygen_bond_angstrom": 2.706, "share_of_its_oxygens_on_Si": 0.62, "share_of_its_oxygens_on_Hf": 0.48}, "Ga": {"effective_coordination_number": 4.42, "oxygen_bond_angstrom": 1.886, "share_of_its_oxygens_on_Si": 0.44, "share_of_its_oxygens_on_Hf": 0.56}}, "Si_O_Si_bridges": 41, "oxygens_on_one_Si": 14, "O_O_bonds": 0}, "structure_from_the_learned_potentials": {"cell_angstrom": [10.5, 10.5, 30.0], "elements": "O Si O O O O Si O O O Si O O O Si O O Si O Si O Si O O O Si O Si Si O Si Si O O O O Si O O O O O Si O O O O O Si Si Si Si O O O O O O O O Si O O Si Si Si O O Si O Si O Hf O O O Hf Hf Hf O O O Hf Hf O O O Hf Hf O O Hf O O O O Hf O O Hf Hf Hf O O O O O O Hf O Hf O O O O O Hf O Hf Hf O Hf O Hf O O O O O O Hf O Hf O O O O O Hf Hf O O O O O O Ba Ga O Ga Ba O Ba Ba O Ba O O O Ba O", "tags": "10101111011001011011101010001011110111000010000100101010010000010110110022222221112212211212111112211222112221112121212121212121221122121211121111111111111111111", "positions_angstrom": [[4.962, 9.033, 12.928], [9.276, 6.598, 9.091], [0.74, 2.56, 11.691], [2.996, 5.014, 5.374], [9.049, 5.136, 15.255], [10.453, 8.59, 11.689], [9.149, 7.618, 11.919], [0.662, 2.536, 14.476], [1.563, 6.036, 7.105], [8.89, 6.618, 10.666], [10.43, 2.145, 13.091], [9.256, 2.443, 7.658], [2.486, 1.594, 9.098], [8.056, 8.669, 12.435], [8.118, 1.306, 7.547], [9.034, 0.174, 10.644], [0.426, 6.275, 17.006], [5.619, 5.34, 8.645], [3.704, 0.564, 11.456], [2.765, 0.341, 10.115], [7.11, 6.945, 14.437], [3.418, 9.474, 7.628], [5.255, 1.048, 13.457], [8.483, 7.932, 8.572], [4.843, 10.113, 15.842], [4.455, 5.193, 6.076], [5.246, 6.572, 5.714], [1.819, 4.564, 6.441], [5.271, 1.04, 15.175], [4.248, 5.209, 7.734], [5.081, 0.004, 12.225], [0.458, 3.833, 10.599], [6.092, 6.924, 11.549], [9.519, 6.598, 13.152], [0.328, 7.123, 9.037], [4.528, 5.157, 12.777], [10.386, 10.214, 11.445], [1.376, 4.972, 11.19], [0.644, 3.569, 8.945], [4.739, 2.2, 7.791], [10.146, 8.079, 6.663], [4.772, 8.794, 7.052], [0.398, 7.811, 16.244], [6.522, 4.073, 8.125], [7.016, 1.912, 6.513], [3.622, 9.763, 9.23], [6.17, 6.789, 8.172], [7.389, 2.223, 11.305], [5.922, 2.996, 7.034], [5.887, 7.631, 6.799], [7.531, 0.843, 10.504], [8.675, 8.676, 7.147], [1.287, 10.422, 10.644], [8.685, 10.321, 7.195], [9.386, 7.77, 15.508], [0.257, 4.085, 6.338], [2.465, 3.141, 6.962], [9.312, 3.982, 10.76], [2.119, 8.528, 7.481], [7.323, 1.287, 8.962], [10.026, 3.853, 7.791], [3.101, 0.407, 6.895], [5.366, 3.873, 5.774], [5.711, 5.396, 11.723], [0.922, 7.451, 7.544], [8.193, 3.501, 11.826], [1.626, 7.945, 15.23], [9.201, 5.213, 8.192], [8.711, 6.593, 14.592], [5.321, 4.992, 10.184], [3.167, 1.871, 7.643], [7.318, 8.254, 6.309], [9.714, 2.471, 23.097], [8.359, 9.475, 24.557], [3.109, 5.971, 24.567], [8.359, 5.97, 24.559], [9.727, 5.97, 23.09], [7.058, 4.218, 24.196], [9.727, 9.472, 23.088], [4.206, 6.063, 20.92], [6.924, 2.46, 20.79], [9.477, 2.368, 20.72], [1.812, 7.72, 24.197], [7.064, 7.721, 24.188], [1.129, 0.83, 18.978], [8.301, 0.735, 22.607], [5.909, 2.473, 24.625], [0.442, 4.372, 15.804], [7.97, 7.736, 20.486], [3.051, 4.213, 22.616], [6.587, 7.943, 18.866], [1.804, 0.723, 24.204], [6.982, 5.914, 20.422], [4.093, 7.816, 18.893], [6.751, 1.476, 15.651], [1.346, 7.803, 19.045], [5.385, 9.515, 19.421], [0.657, 2.471, 24.626], [5.58, 4.218, 22.812], [8.077, 0.69, 20.444], [5.506, 2.458, 19.38], [4.475, 5.971, 23.094], [0.331, 4.218, 22.814], [5.919, 5.976, 24.617], [9.69, 4.287, 18.997], [1.724, 2.783, 20.319], [3.063, 7.723, 22.613], [5.579, 0.725, 22.812], [4.462, 2.472, 23.104], [4.202, 2.448, 20.99], [2.645, 0.851, 20.464], [3.99, 0.74, 18.98], [5.92, 9.47, 24.618], [6.513, 0.699, 18.907], [5.59, 7.723, 22.8], [4.257, 4.178, 19.005], [7.058, 0.724, 24.196], [4.171, 2.209, 15.47], [4.474, 9.473, 23.096], [0.155, 9.506, 19.247], [3.1, 2.474, 24.585], [2.787, 7.745, 20.458], [8.302, 4.212, 22.608], [8.145, 4.164, 20.371], [0.668, 5.974, 24.621], [1.692, 9.562, 20.709], [3.108, 9.474, 24.568], [9.448, 6.019, 20.937], [0.331, 0.725, 22.813], [3.05, 0.735, 22.618], [5.464, 6.025, 18.992], [4.169, 9.438, 20.986], [1.806, 4.218, 24.203], [8.351, 2.473, 24.576], [1.88, 4.993, 14.749], [0.341, 7.722, 22.804], [6.798, 3.947, 18.745], [8.314, 7.723, 22.603], [3.023, 4.291, 20.56], [0.066, 6.176, 19.153], [6.868, 9.503, 20.824], [0.667, 9.468, 24.62], [0.82, 3.114, 17.323], [9.013, 2.949, 13.13], [7.061, 4.564, 12.252], [6.291, 10.476, 11.118], [4.106, 7.667, 15.933], [0.257, 2.623, 19.136], [5.465, 5.936, 17.078], [6.468, 7.963, 12.931], [3.147, 3.129, 13.169], [0.259, 9.197, 17.115], [2.142, 0.901, 16.552], [7.964, 9.952, 16.675], [9.436, 9.481, 20.964], [6.55, 4.093, 15.758], [9.095, 0.319, 18.771], [1.692, 5.759, 20.314], [9.291, 7.757, 18.976], [2.039, 6.745, 12.739], [10.363, 0.513, 12.885]]}, "structure_after_r2SCAN": {"cell_angstrom": [10.5, 10.5, 30.0], "elements": "O Si O O O O Si O O O Si O O O Si O O Si O Si O Si O O O Si O Si Si O Si Si O O O O Si O O O O O Si O O O O O Si Si Si Si O O O O O O O O Si O O Si Si Si O O Si O Si O Hf O O O Hf Hf Hf O O O Hf Hf O O O Hf Hf O O Hf O O O O Hf O O Hf Hf Hf O O O O O O Hf O Hf O O O O O Hf O Hf Hf O Hf O Hf O O O O O O Hf O Hf O O O O O Hf Hf O O O O O O Ba Ga O Ga Ba O Ba Ba O Ba O O O Ba O", "tags": "10101111011001011011101010001011110111000010000100101010010000010110110022222221112212211212111112211222112221112121212121212121221122121211121111111111111111111", "positions_angstrom": [[5.014, 9.148, 12.926], [9.276, 6.598, 9.091], [0.77, 2.588, 11.621], [2.996, 5.014, 5.374], [9.106, 5.368, 15.152], [10.469, 8.669, 11.552], [9.18, 7.705, 11.818], [0.763, 2.689, 14.361], [1.563, 6.036, 7.105], [8.867, 6.638, 10.641], [10.486, 2.222, 13.039], [9.256, 2.443, 7.658], [2.486, 1.594, 9.098], [8.093, 8.779, 12.281], [8.118, 1.306, 7.547], [9.07, 0.316, 10.634], [0.606, 6.659, 16.597], [5.619, 5.34, 8.645], [3.712, 0.598, 11.426], [2.777, 0.357, 10.105], [7.188, 7.1, 14.262], [3.418, 9.474, 7.628], [5.231, 1.21, 13.364], [8.483, 7.932, 8.572], [5.079, 10.464, 15.824], [4.455, 5.193, 6.076], [5.246, 6.572, 5.714], [1.819, 4.564, 6.441], [5.444, 1.358, 15.053], [4.248, 5.209, 7.734], [5.098, 0.11, 12.198], [0.513, 3.873, 10.573], [6.087, 7.054, 11.397], [9.604, 6.711, 13.032], [0.328, 7.123, 9.037], [4.666, 5.316, 12.798], [10.404, 10.299, 11.42], [1.5, 4.98, 11.098], [0.644, 3.569, 8.945], [4.739, 2.2, 7.791], [10.146, 8.079, 6.663], [4.772, 8.794, 7.052], [0.509, 8.183, 15.826], [6.522, 4.073, 8.125], [7.016, 1.912, 6.513], [3.622, 9.763, 9.23], [6.17, 6.789, 8.172], [7.397, 2.357, 11.248], [5.922, 2.996, 7.034], [5.887, 7.631, 6.799], [7.555, 0.942, 10.514], [8.675, 8.676, 7.147], [1.307, 10.462, 10.624], [8.685, 10.321, 7.195], [9.448, 8.065, 15.229], [0.257, 4.085, 6.338], [2.465, 3.141, 6.962], [9.379, 4.073, 10.744], [2.119, 8.528, 7.481], [7.323, 1.287, 8.962], [10.026, 3.853, 7.791], [3.101, 0.407, 6.895], [5.366, 3.873, 5.774], [5.788, 5.518, 11.682], [0.922, 7.451, 7.544], [8.25, 3.597, 11.795], [1.665, 8.272, 14.731], [9.201, 5.213, 8.192], [8.784, 6.793, 14.454], [5.336, 5.008, 10.188], [3.167, 1.871, 7.643], [7.318, 8.254, 6.309], [9.771, 2.924, 22.587], [8.416, 9.927, 24.048], [3.166, 6.423, 24.058], [8.416, 6.423, 24.049], [9.784, 6.422, 22.58], [7.115, 4.671, 23.687], [9.784, 9.924, 22.579], [4.272, 6.497, 20.41], [6.987, 2.925, 20.278], [9.534, 2.813, 20.245], [1.869, 8.173, 23.688], [7.121, 8.174, 23.679], [1.163, 1.261, 18.58], [8.358, 1.187, 22.097], [5.966, 2.925, 24.116], [0.553, 4.698, 15.562], [8.018, 8.195, 19.973], [3.108, 4.666, 22.106], [6.644, 8.381, 18.345], [1.862, 1.175, 23.695], [7.042, 6.372, 19.937], [4.137, 8.249, 18.378], [6.96, 1.802, 15.306], [1.394, 8.229, 18.606], [5.429, 9.976, 18.855], [0.714, 2.924, 24.117], [5.637, 4.671, 22.303], [8.111, 1.139, 19.937], [5.56, 2.912, 18.87], [4.532, 6.424, 22.585], [0.388, 4.671, 22.304], [5.976, 6.429, 24.107], [9.753, 4.718, 18.513], [1.784, 3.199, 19.944], [3.12, 8.176, 22.103], [5.636, 1.178, 22.303], [4.52, 2.925, 22.594], [4.28, 2.896, 20.485], [2.717, 1.272, 20.006], [4.016, 1.192, 18.482], [5.977, 9.922, 24.109], [6.566, 1.168, 18.421], [5.647, 8.175, 22.291], [4.3, 4.611, 18.493], [7.115, 1.176, 23.686], [4.384, 2.559, 15.346], [4.531, 9.925, 22.587], [0.22, 9.932, 18.803], [3.158, 2.926, 24.076], [2.864, 8.182, 19.967], [8.359, 4.664, 22.098], [8.184, 4.622, 19.869], [0.725, 6.427, 24.111], [1.757, 9.983, 20.247], [3.165, 9.926, 24.059], [9.499, 6.475, 20.442], [0.388, 1.178, 22.304], [3.107, 1.187, 22.108], [5.52, 6.455, 18.518], [4.236, 9.894, 20.453], [1.863, 4.671, 23.694], [8.408, 2.925, 24.066], [1.937, 5.217, 14.397], [0.399, 8.174, 22.294], [6.845, 4.427, 18.257], [8.371, 8.176, 22.094], [3.081, 4.716, 20.058], [0.131, 6.604, 18.711], [6.91, 9.954, 20.279], [0.724, 9.921, 24.11], [1.071, 3.534, 17.061], [9.06, 3.006, 13.081], [7.161, 4.718, 12.196], [6.323, 10.571, 11.123], [4.134, 8.086, 15.577], [0.321, 3.051, 18.77], [5.466, 6.354, 16.612], [6.513, 8.077, 12.787], [3.19, 3.325, 13.005], [0.422, 9.59, 16.659], [2.263, 1.272, 16.256], [8.05, 10.2, 16.295], [9.479, 9.912, 20.47], [6.514, 4.445, 15.368], [9.159, 0.738, 18.292], [1.758, 6.181, 19.839], [9.348, 8.19, 18.464], [2.138, 6.946, 12.467], [10.407, 0.58, 12.868]]}, "run_times": ["melt and quench of 2 cells with the learned potential PET-MAD, 64 runs (161 atoms): 2,061 to 5,702 s each on 4 vCPUs (AMD EPYC, Intel Xeon).", "r²SCAN relaxation, 128 runs (161 atoms): 118 to 1,322 s each on 16 vCPUs (AMD EPYC, Intel Xeon).", "HSE06 single point, 4 runs (161 atoms): 533 to 965 s each on 16 vCPUs (AMD EPYC, Intel Xeon)."]}